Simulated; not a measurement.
{"formula": "KCeBe2H8", "space_group": "R-3m", "property": "Bader charges", "method": {"name": "r²SCAN, with Bader's analysis of the density", "program": "our DFT code", "known_error": "In our tests on over 100 crystals, our DFT code's and VASP's mean charges of an element differed by 0.01 e in the median, and by about 0.3 e at most, in perchlorates, where our DFT code's match a calculation with all the electrons."}, "notes": ["A Bader charge is not an oxidation state: in a salt it's usually smaller, and in an alloy it also counts how the atoms share the space.", "Our own script averages the atoms' charges, and gives any maximum of the density on a bond between two like atoms of a non-metal or metalloid to those atoms.", "The remaining notes are on the crystal's structure and ground state.", "r²SCAN leaves the 4f electron of trivalent Ce at the Fermi level, which can make an insulator a metal. A partly filled 4f shell has several states in r²SCAN, and a calculation can end in one that is up to 0.1 eV per atom above the lowest.", "r²SCAN can choose the wrong magnetic order, or give one to a crystal that really has none."], "caution": "The crystal's structure or ground state is in some doubt; see the notes after the results.", "values": {"mean_charges_e": {"K": 0.84, "Ce": 1.95, "Be": 1.62, "H": -0.75}, "mean_basin_volumes_Å3": {"K": 20.6, "Ce": 19.4, "Be": 2.1, "H": 11.1}}, "structure": {"cell": {"a": 4.684, "c": 20.986}, "sites": [["K", "3a", 0, 0, 0], ["Ce", "3b", 0, 0, 0.5], ["Be", "6c", 0, 0, 0.2365], ["H", "6c", 0, 0, 0.1654], ["H", "18h", 0.1674, 0.8326, 0.4101]], "relaxed_in": "r²SCAN", "starting_structure": "a calculated one from the Alexandria database"}, "ground_state": {"method": "r²SCAN", "program": "our DFT code", "energy_above_hull_meV_per_atom": 0, "magnetic_order": "antiferromagnetic", "kind_of_order_is_decided_in_this_method": false}, "notes_on_the_results": {"notes": ["The remaining notes are on the crystal's structure and ground state.", "The magnetic order is undecided, since the states that were compared may fill their orbitals differently.", "Beside the open 4f shell of trivalent Ce, the gap in r²SCAN usually opens at the 4f levels, and one of this size was typically a third of HSE06's in our tests."]}, "run_times": {"this_property": ["Our DFT code, r²SCAN single point with Bader charges (24 atoms, 162 k-points, spin-polarised): 32 s on 16 vCPUs (Intel Xeon)."]}}